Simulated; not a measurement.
{"formula": "La2CuSb4", "space_group": "P-4m2", "property": "phonon-limited electrical resistivity", "method": {"name": "Harmonic phonons and their coupling to the electrons by linear response in PBEsol, with spin–orbit coupling, and then the Boltzmann equation, whose result our own script scales to the converged plasma energy", "program": "dft", "known_error": "In our tests on 16 heavy metals it gave 0.6 to 1.3 times the measured resistivities, and typically 0.85 times."}, "notes": ["The mesh of phonons stands for a supercell 12 Å wide. The electrons' smearing of 0.4 eV, with which the phonons were calculated, can hide a weak charge-density wave. For the sums over the Fermi surface, the phonons and their coupling were interpolated onto a much denser mesh.", "The resistivity that is given without an axis is the inverse of the conductivity's mean over directions, the mean free path is a mean too, and the plasma energy a root mean square.", "In our tests on 19 superconductors, which were without spin–orbit coupling, λ in PBEsol missed the value inferred from experiment by a factor of 1.4 on average.", "It's in PBEsol since we don't run r²SCAN's linear response with spin–orbit coupling."], "caution": "Some of these results are doubtful; see the notes after them.", "structure": {"cell": {"a": 4.412, "c": 9.921}, "sites": [["La", "2g", 0, 0.5, 0.2364], ["Cu", "1a", 0, 0, 0], ["Sb", "1c", 0.5, 0.5, 0.5], ["Sb", "1d", 0, 0, 0.5], ["Sb", "2g", 0, 0.5, 0.8686]], "relaxed_in": "r²SCAN+rVV10", "starting_structure": "a calculated one from the Alexandria database"}, "values": {"resistivity_300K_microohm_cm": 25, "resistivity_by_axis_300K_microohm_cm": {"a": 18, "c": 160}, "resistivity_rise_300K_percent_per_K": 0.35, "resistivity_77K_microohm_cm": 5.0, "resistivity_of_8nm_wire_along_best_of_three_axes_300K_microohm_cm": 35, "current_weighted_mean_free_path_300K_nm": 8.2, "drude_lifetime_300K_fs": 11, "electronic_thermal_conductivity_by_wiedemann_franz_300K_W_per_m_K": 29, "plasma_energy_eV": 4.3, "plasma_energy_by_axis_eV": {"a": 5.2, "c": 1.6}, "root_mean_square_fermi_speed_1e6_m_per_s": 0.68, "states_of_both_spins_at_fermi_level_per_eV_per_atom": 0.41, "electron_phonon_coupling_lambda": 0.34, "transport_electron_phonon_coupling": 0.41, "phonon_energy_below_which_half_of_the_transport_coupling_lies_meV": 12, "phonon_energy_below_which_half_of_the_resistivity_at_77K_lies_meV": 11}, "ground_state": {"method": "r²SCAN+rVV10", "program": "dft", "energy_above_hull_meV_per_atom": 6, "magnetic_order": "none"}, "notes_on_the_results": {"notes": ["The values aren't for the structure given, but for the one to which it relaxes again in PBEsol without dispersion forces or spin–orbit coupling, where its volume is 3.1% smaller.", "In μΩ cm, the resistivity is 1207 times the transport coupling, λ_tr, over the square of the plasma energy in eV, times 0.98 for how fully 300 K excites the phonons, and times 0.95 for the rest: the current favours the states that scatter least, and the bands change within kT of the Fermi level. The rise with temperature and the value at 77 K are by Ziman's formula, which at 77 K lay 10 to 80% above the full Boltzmann equation in our tests.", "The wire is a square one along a, the best of three directions at right angles, whose walls scatter every electron diffusely. Wires in other directions may differ: in our two tests on cubic metals, they gave up to 7% more in NiAl, and about twice as much in ReO₃.", "The mean free path isn't scaled to the converged plasma energy, and its convergence with the mesh for the Fermi surface wasn't checked. With an eighth of the points on the mesh for the Fermi surface, the resistivity comes out 2% higher, and the wire's differs by 1%. The full mesh's density of states is within 3% of the converged one. The phonons' own mesh wasn't refined. At q = (0, 0, 0.5), q = (0.5, 0, 0.5) and q = (0.5, 0.5, 0.5) in the reciprocal axes of the cell that is given, where a distortion would double the primitive cell, the phonons are merely interpolated, so an instability there could be missed."]}, "run_times": {"this_property": ["PBEsol single point, 2 runs (7 atoms): 5 s (75 k-points) and 13 s (486 k-points) on 4 vCPUs (AMD EPYC).", "PBEsol relaxation, 2 runs (7 atoms): 27 s (196 k-points, 5 steps) and 32 s (486 k-points, 4 steps) on 4 vCPUs (Intel Xeon).", "PBEsol+SOC DFPT electron–phonon coupling with its ground state, Boltzmann resistivity and Eliashberg equations (7 atoms, 216 k-points, 8-point q-mesh, 4,096-point fine k- and q-mesh): 2.2 h on 60 vCPUs (Intel Xeon).", "Together these used 132 vCPU-hours."]}}